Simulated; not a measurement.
{"formula": "GdPdCd", "space_group": "P-62m", "property": "electric field gradients and quadrupole couplings", "method": {"name": "r²SCAN", "program": "our DFT code", "known_error": "In our tests on 74 crystals, none a known magnet or with a U, 83 quadrupole couplings lay typically 10% from the measured ones, but small ones can be far off, and in four salts with nearly degenerate d orbitals Fe's Mössbauer splittings were mostly 1.6 to 3 times too large."}, "notes": ["The gradients are for atoms at rest. Vzz is the tensor's principal value of largest size. A coupling is the size of eQVzz/h, for the isotope's tabulated quadrupole moment Q (Stone, IAEA, INDC(NDS)-0833, 2021). A site's number counts its element's sites in the structure's order.", "Spin–orbit coupling is left out, which can move the gradients at and beside Gd. In our tests it moved some heavy elements' by next to nothing, and Bi's in Bi₂Se₃ by over half.", "The gradient at Gd is less sure than the known error says: in our tests on three metals, Gd's was 0.4 to 1.6 times the measured one.", "The gradients are those of the magnetic state, whose order, uneven filling of the orbitals or slight distortion can give a site a gradient or an asymmetry that the structure's symmetry forbids. Where it makes a site's atoms differ, the largest is given. An NQR line leaves out the hyperfine field of that order, which would split it.", "The remaining notes are on the crystal's structure and ground state.", "r²SCAN can choose the wrong magnetic order in a metal."], "caution": "Some of these results are doubtful; see the notes after them.", "values": {"sites": {"Gd": {"Vzz_1e21_V_per_m2": 1.93, "asymmetry": 0.8, "Vzz_axis": "at right angles to c (towards a neighbouring Pd)", "isotope": "155Gd", "quadrupole_coupling_size_MHz": 59.2, "highest_NQR_line_MHz": 32.6}, "Pd1": {"Vzz_1e21_V_per_m2": -0.5, "asymmetry": 0.0, "isotope": "105Pd", "quadrupole_coupling_size_MHz": 8.06, "highest_NQR_line_MHz": 2.42}, "Pd2": {"Vzz_1e21_V_per_m2": 10.4, "asymmetry": 0.0, "isotope": "105Pd", "quadrupole_coupling_size_MHz": 165, "highest_NQR_line_MHz": 49.6}, "Cd": {"Vzz_1e21_V_per_m2": -1.66, "asymmetry": 0.4}}}, "structure": {"cell": {"a": 7.605, "c": 3.949}, "sites": [["Gd", "3f", 0.4065, 0, 0], ["Pd", "1a", 0, 0, 0], ["Pd", "2d", "1/3", "2/3", 0.5], ["Cd", "3g", 0.7452, 0, 0.5]], "relaxed_in": "r²SCAN", "starting_structure": "a measured one from the Crystallography Open Database"}, "ground_state": {"method": "r²SCAN", "program": "our DFT code", "energy_above_hull_meV_per_atom": 0, "magnetic_order": "ferromagnetic", "kind_of_order_is_decided_in_this_method": false}, "notes_on_the_results": {"notes": ["At Gd, a coarser mesh of k-points changes the gradient by 5%.", "The gradient at Pd1 and Pd2 is what is left of large parts that cancel. In our repeats of gradients over 0.3 × 10²¹ V/m² that passed our other checks, our DFT code's and VASP's sizes differed by over a quarter at 3 of 36 sites of Pd and 12 of 55 of Pt.", "At Pd1, Pd2 and Cd, a coarser mesh of k-points may change the gradient by up to a quarter, or by 0.04 × 10²¹ V/m² where it is small.", "Where the asymmetry is near 1, Vzz's sign and axis say little.", "The remaining notes are on the crystal's structure and ground state.", "The magnetic order is undecided, since the lowest states are too close to rank with confidence."]}, "run_times": {"this_property": ["Our DFT code, r²SCAN single point with electric field gradients, 2 runs (9 atoms, spin-polarised): 2.2 min (1,296 k-points) and 3.4 min (2,541 k-points) on 16 vCPUs (AMD EPYC)."]}}